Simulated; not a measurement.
{"formula": "TiMnPd4", "space_group": "C2/m", "property": "magnetic ground state among collinear orders", "method": {"name": "r²SCAN", "program": "dft", "known_error": "On metals of V to Ni other than oxides and halides in our tests, it told rightly whether a magnet has a net moment or is an antiferromagnet in 82 of 96, made strong magnets' net moments 14% too large on average, and gave moments to 13 of 22 that have no magnetic order. Its competing phases and elements may have used any of our builds. Put on one zero, their energies agreed within 0.13 meV per atom in nine of ten, but about one magnetic run in fifty ended in another state."}, "notes": ["The moments are spins alone, and a site's is that within a sphere whose radius is about 0.4 of its atom's shortest bond.", "A label such as Pd1 counts that element's sites, in the structure's order.", "Plain r²SCAN's moments in the antiferromagnetic metals that we tested were about right where the measured ones are large, but 1 to 2 μB too high where those are about 2 μB or less. Plain r²SCAN also gives moments, small or large, to many metals that have no magnetic order."], "caution": "Some of these results are doubtful; see the notes after them.", "structure": {"cell": {"a": 9.138, "b": 3.562, "c": 5.824, "beta": 108.89}, "sites": [["Ti", "2a", 0, 0, 0], ["Mn", "2c", 0, 0, 0.5], ["Pd", "4i", 0.3418, 0, 0.167], ["Pd", "4i", 0.3401, 0, 0.6732]], "relaxed_in": "r²SCAN", "starting_structure": "a calculated one from the Alexandria database"}, "values": {"magnetic_order": "antiferromagnetic", "kind_of_order_is_decided_in_this_method": true, "net_moment_μB_per_formula_unit": 0.0, "site_moments_μB": {"Ti": [0.14, -0.14], "Mn": [4.01, -4.01], "Pd1": [0.05, -0.05], "Pd2": [0.07, -0.07]}, "list_of_orders": [{"order": "the ground state's order (spins opposed in none of the Mn–Mn pairs at 3.58 Å, all at 4.92 Å and none at 5.78 Å)", "energy_meV_per_magnetic_atom": -31}, {"order": "spins opposed in none of the Mn–Mn pairs at 3.58 Å, all at 4.92 Å and all at 5.78 Å", "energy_meV_per_magnetic_atom": -28}, {"order": "parallel spins", "energy_meV_per_magnetic_atom": 0}, {"order": "spins opposed in half of the Mn–Mn pairs at 3.58 Å, 1/4 at 4.92 Å and none at 5.78 Å", "energy_meV_per_magnetic_atom": 28}, {"order": "spins opposed in all of the Mn–Mn pairs at 3.58 Å, half at 4.92 Å and all at 5.78 Å", "energy_meV_per_magnetic_atom": 39}]}, "ground_state": {"method": "r²SCAN", "program": "dft", "energy_above_hull_meV_per_atom": 88}, "notes_on_the_results": {"notes": ["By their coarse meshes of k-points, the list's energies can be several meV off.", "Spins are parallel out to 3.56 Å, and opposed in all of the Mn–Mn pairs at 4.90 Å and in none at 5.82 Å. The spins form alternating (100) layers, 4.3 Å apart.", "This is the lowest state found from eight collinear starts. The list's distances and energies, per Mn, are from rougher runs with fewer k-points, on the structure relaxed from parallel spins. With the two compared states relaxed and with the full k-points, this state lies 35 meV per Mn below parallel spins. The list leaves out further states, from +30 up."]}}